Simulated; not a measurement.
{"formula": "ScSnMoO6", "space_group": "P4_2nm", "property": "magnetic ground state among collinear orders", "method": {"name": "r²SCAN+U (U = 2.7 eV on Mo)", "program": "dft", "known_error": "On oxides and halides with a U in our tests, it told rightly whether a magnet has a net moment or is an antiferromagnet in 158 of 184, missed measured ordered moments by 0.3 μB on average, and gave an order to 10 of 11 that really have none."}, "notes": ["The moments are spins alone, and a site's is that within a sphere whose radius is about 0.4 of its atom's shortest bond. That holds only a third to three quarters of a 4d or 5d ion's spin.", "The values with spin–orbit coupling rest on a further run, with no atom moved and the spins started along c. All the others leave it out.", "The gap in r²SCAN+U may be too narrow, but a U on Mo or W can also open a gap in a crystal that is really a metal.", "A U can give moments to a compound with one d electron that really has none, as it does the metal SrVO₃, and VO₂, whose ions really pair."], "caution": "Some of these results are doubtful; see the notes after them.", "values": {"magnetic_order": "antiferromagnetic", "kind_of_order_is_decided_in_this_method": true, "net_moment_μB_per_formula_unit": 0.0, "site_moments_μB": {"Mo": [0.55, -0.55]}, "with_spin_orbit": {"sizes_of_spin_moments_μB": {"Mo": 0.55}}, "without_it_on_the_same_k_points": {"sizes_of_spin_moments_μB": {"Mo": 0.55}}, "list_of_orders": [{"order": "the ground state's order (spins opposed in none of the Mo–Mo pairs at 4.71 Å and all at 5.82 Å)", "energy_meV_per_magnetic_atom": -8.1}, {"order": "spins opposed in all of the Mo–Mo pairs at 4.71 Å and half at 5.82 Å", "energy_meV_per_magnetic_atom": -7.9}, {"order": "spins opposed in half of the Mo–Mo pairs at 4.71 Å and half at 5.82 Å", "energy_meV_per_magnetic_atom": -4.4}, {"order": "spins opposed in none of the Mo–Mo pairs at 4.71 Å and half at 5.82 Å", "energy_meV_per_magnetic_atom": -4.1}, {"order": "parallel spins", "energy_meV_per_magnetic_atom": 0}]}, "structure": {"cell": {"a": 4.71, "c": 9.556}, "sites": [["Sc", "2a", 0, 0, 0], ["Sn", "2a", 0, 0, 0.3368], ["Mo", "2a", 0, 0, 0.6691], ["O", "4c", 0.1894, 0.1894, 0.5093], ["O", "4c", 0.1943, 0.1943, 0.8312], ["O", "4c", 0.2106, 0.2106, 0.1744]], "relaxed_in": "r²SCAN+U (U = 2.7 eV on Mo)", "starting_structure": "a calculated one from the Alexandria database"}, "ground_state": {"method": "r²SCAN+U", "program": "dft", "energy_above_hull_meV_per_atom": 28}, "notes_on_the_results": {"notes": ["By their coarse meshes of k-points, the list's energies can be several meV off.", "Spins are parallel out to 4.71 Å, and opposed in all of the Mo–Mo pairs at 5.82 Å and in none at 6.66 Å. The spins form alternating (001) layers, 4.8 Å apart.", "This is the lowest state found from eight collinear starts. The list's distances and energies, per Mo, are from rougher runs with fewer k-points, on the structure relaxed from parallel spins. With the full k-points, and relaxed only where that promised a gain, this state lies 8.1 meV per Mo below parallel spins. The list leaves out the state without moments, which lies at +702.", "The electrons with a U may settle in several states, and this is the lowest that a search found in this cell."]}}